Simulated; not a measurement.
{"formula": "Gd2CrSbO7", "space_group": "Imma", "property": "magnetic ordering temperature, exchange couplings and magnons", "method": {"name": "r²SCAN+U (U = 1 eV on Cr) fit to collinear orders' energies, with a classical Monte Carlo", "program": "The DFT code and UppASD 6.0.2", "known_error": "On oxides and fluorides with a U it was mostly too low, and came within a quarter of the measured ordering temperature for 7 of 9 in our first test but only 1 of 11 in a second, where it gave 0.1 to 2 times the measured one, and it was far too high for a ferromagnetic iodide."}, "notes": ["These values belong to the calculated collinear order, which may well not be the real one, and another order would have others.", "The couplings are from the energies of collinear orders, with the relaxed crystal held. 11 runs were made, in cells of up to 22 atoms. The k-meshes have 48 points.", "The model leaves out anisotropy, which can hold a collinear order against a small gain.", "The Curie–Weiss temperature is much rougher than an ordering temperature, and can have the wrong sign where couplings compete.", "A coupling's neighbours are the number of such pairs that an atom of its first site has, on average.", "With a U the couplings and magnons may still be too strong. Classical spins order too low, which can hide that in the temperature.", "An element's sites are numbered as they come in the structure.", "The values leave out spin–orbit coupling.", "The remaining notes are on the crystal's structure and ground state.", "In our tests on oxides, the gap in r²SCAN with a U missed measured ones by 0.5 eV on average, and was about as often too wide as too narrow.", "r²SCAN+U can choose the wrong magnetic order, or give one to a crystal that really has none."], "caution": "Some of these results are doubtful; see the notes after them.", "values": {"curie_temperature_K": null, "mean_field_temperature_K": null, "curie_weiss_temperature_K": -4.7, "model_keeps_the_order": false, "magnon_bandwidth_meV": null, "mean_spins_with_what_they_induce_μB": {"Gd1": 7.0, "Gd2": 7.0, "Cr": 3.0}, "chief_couplings": [{"pair": "Gd2–Gd2", "distance_Å": 3.63, "neighbours": 2, "spins": "opposed", "J_meV": -0.83}, {"pair": "Cr–Cr", "distance_Å": 3.63, "neighbours": 2, "spins": "parallel", "J_meV": 3.77}, {"pair": "Gd1–Gd2", "distance_Å": 3.63, "neighbours": 4, "spins": "half opposed", "J_meV": -0.76}, {"pair": "Gd1–Cr", "distance_Å": 3.63, "neighbours": 4, "spins": "parallel", "J_meV": 1.06}, {"pair": "Gd1–Gd1", "distance_Å": 3.65, "neighbours": 2, "spins": "parallel", "J_meV": -0.84}, {"pair": "Gd2–Cr", "distance_Å": 3.65, "neighbours": 2, "spins": "half opposed", "J_meV": 1.08}, {"pair": "Gd2–Cr", "distance_Å": 5.12, "neighbours": 2, "spins": "half opposed", "J_meV": -0.04}]}, "structure": {"cell": {"a": 7.253, "b": 7.309, "c": 10.237}, "sites": [["Gd", "4a", 0, 0, 0], ["Gd", "4c", 0.25, 0.25, 0.25], ["Cr", "4d", 0.25, 0.25, 0.75], ["Sb", "4b", 0, 0, 0.5], ["O", "4e", 0, 0.25, 0.1275], ["O", "4e", 0, 0.25, 0.4214], ["O", "4e", 0, 0.25, 0.8367], ["O", "16j", 0.2018, 0.0405, 0.6258]], "relaxed_in": "r²SCAN+U (U = 1 eV on Cr)", "starting_structure": "a calculated one from the Materials Project"}, "ground_state": {"method": "r²SCAN+U", "program": "dft", "energy_above_hull_meV_per_atom": 0, "magnetic_order": "ferrimagnetic", "kind_of_order_is_decided_in_this_method": false}, "notes_on_the_results": {"notes": ["They are fitted to E = −Σ J e·e over pairs of unit vectors, so a positive J favours parallel spins. There are 7 couplings, out to 5.1 Å, which take in those of longer bonds. The fit misses the energies by 0.00 meV per spin, where those energies span 5.1 meV per spin.", "All of one atom's couplings add up to: Gd1 +2.55, Gd2 +1.66, Cr +11.8 meV. In such a sum each counts as positive where it favours this order. In the model, parallel spins lie 0.88 meV per spin above this order, with the structure held.", "Cooled in UppASD, the model ends in a spiral or canted state, 0.15 meV per spin below this order. That gain is 5.2% of the cooled state's energy. In that state the Gd1–Gd2 pairs at 3.63 Å that are parallel in this order have a mean cosine of −0.44, and the Gd1–Cr pairs at 3.63 Å that are parallel in this order have a mean cosine of +0.70.", "In a classical Monte Carlo (UppASD) the cooled state orders at 14 K, against 36 K in mean field. Since that state isn't the collinear order that was calculated, neither of its temperatures is given as a value. In a ferrimagnet the Curie–Weiss temperature describes only the susceptibility far above the transition, and says little about the transition itself.", "With the same couplings, quantum spins that all had one S would have mean-field and Curie–Weiss temperatures (S + 1)/S times as large as these classical ones. But the model's moments differ in size, and if the real spins do too, no such factor holds.", "The remaining notes are on the crystal's structure and ground state.", "The magnetic order is undecided, since the lowest states are too close to rank with confidence."]}, "run_times": {"this_property": ["r²SCAN+U single point, 7 runs (22 atoms, 48 k-points, spin-polarised): 10 to 31 s each on 16 vCPUs (Intel Xeon), summing to 2.4 min.", "r²SCAN+U single point, 4 runs (22 atoms, 48 k-points, spin-polarised): 37 to 40 s each on 4 vCPUs (Intel Xeon), summing to 2.6 min.", "UppASD, classical Heisenberg Monte Carlo temperature scan with the model's ground state (6 spins and 30 couplings per cell, supercells of some thousands of spins): 18 s on 16 vCPUs (AMD EPYC).", "Together these used 53 vCPU-minutes."]}}